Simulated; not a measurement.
{"formula": "GdCuS2", "space_group": "P2_1/c", "property": "infrared spectrum", "method": {"name": "r²SCAN, from the harmonic vibrations at Γ and the Born charges, with those charges from Berry phases, and with the electronic permittivity in HSE06", "program": "dft", "known_error": "In our tests of r²SCAN on 200 measured infrared and Raman lines of 41 crystals, half of the frequencies were within 1.6% and nine in ten within 7%, soft ones worst, but no intensity was compared with a measurement; none of those tests was on a magnet."}, "notes": ["In our tests HSE06's electronic permittivity was 5% below the measured one in MnO, and 7 to 25% below PBEsol+U's in four oxides.", "By symmetry, the optical modes are 12Ag + 12Bg, seen in Raman spectra alone; and 11Au + 10Bu, seen in infrared spectra alone.", "Only a few kinds of bond are examined in naming a mode's motion, so it may also stretch others.", "The lines are at their harmonic, transverse frequencies. Stability away from Γ wasn't calculated. Intensities are areas, averaged over directions and for a mole of the formula as it's written. A relative one has the largest as 100, and is null where symmetry forbids the line. Brackets give the direction of the field that is absorbed. Only the main shares of the kinetic energy are given.", "The remaining notes are on the crystal's structure and ground state.", "The gap in r²SCAN is typically 20 to 30% too narrow, by our tests.", "r²SCAN can choose the wrong magnetic order, or give one to a crystal that really has none."], "caution": "The crystal's structure or ground state is in some doubt; see the notes after the results.", "structure": {"cell": {"a": 6.417, "b": 7.047, "c": 6.761, "beta": 97.59}, "sites": [["Gd", "4e", 0.1924, 0.0505, 0.3019], ["Cu", "4e", 0.4188, 0.6579, 0.4464], ["S", "4e", 0.0789, 0.7268, 0.4975], ["S", "4e", 0.412, 0.1153, 0.7209]], "relaxed_in": "r²SCAN", "starting_structure": "a measured one from the Crystallography Open Database"}, "values": {"infrared_active_lines": 21, "strongest_line_cm-1": 190, "its_intensity_km_per_mol": 406, "total_intensity_km_per_mol": 1495, "highest_polar_longitudinal_frequency_cm-1": 326, "lines": [{"frequency_cm-1": 61, "symmetry": "Ag", "relative_intensity": null, "raman_active": true, "kinetic_energy": "Cu 91%"}, {"frequency_cm-1": 72, "symmetry": "Au (∥ b)", "relative_intensity": 0, "raman_active": false, "kinetic_energy": "Cu 54%, Gd 41%"}, {"frequency_cm-1": 74, "symmetry": "Bg", "relative_intensity": null, "raman_active": true, "kinetic_energy": "Gd 64%, Cu 32%"}, {"frequency_cm-1": 78, "symmetry": "Bg", "relative_intensity": null, "raman_active": true, "kinetic_energy": "Cu 72%, Gd 25%"}, {"frequency_cm-1": 84, "symmetry": "Au (∥ b)", "relative_intensity": 0, "raman_active": false, "kinetic_energy": "Gd 74%, Cu 21%"}, {"frequency_cm-1": 85, "symmetry": "Bu (⊥ b)", "relative_intensity": 2, "raman_active": false, "kinetic_energy": "Cu 66%, Gd 25%"}, {"frequency_cm-1": 85, "symmetry": "Ag", "relative_intensity": null, "raman_active": true, "kinetic_energy": "Gd 94%"}, {"frequency_cm-1": 88, "symmetry": "Bu (⊥ b)", "relative_intensity": 4, "raman_active": false, "kinetic_energy": "Cu 76%, Gd 17%"}, {"frequency_cm-1": 94, "symmetry": "Ag", "relative_intensity": null, "raman_active": true, "kinetic_energy": "Gd 85%"}, {"frequency_cm-1": 97, "symmetry": "Au (∥ b)", "relative_intensity": 0, "raman_active": false, "kinetic_energy": "Gd 73%, Cu 24%"}, {"frequency_cm-1": 98, "symmetry": "Bg", "relative_intensity": null, "raman_active": true, "kinetic_energy": "Gd 93%"}, {"frequency_cm-1": 106, "symmetry": "Ag", "relative_intensity": null, "raman_active": true, "kinetic_energy": "Cu 64%, Gd 22%"}, {"frequency_cm-1": 111, "symmetry": "Bg", "relative_intensity": null, "raman_active": true, "kinetic_energy": "Cu 67%, Gd 21%"}, {"frequency_cm-1": 111, "symmetry": "Au (∥ b)", "relative_intensity": 0, "raman_active": false, "kinetic_energy": "Cu 82%"}, {"frequency_cm-1": 115, "symmetry": "Bu (⊥ b)", "relative_intensity": 17, "raman_active": false, "kinetic_energy": "Cu 52%, Gd 36%"}, {"frequency_cm-1": 119, "symmetry": "Au (∥ b)", "relative_intensity": 4, "raman_active": false, "kinetic_energy": "Cu 65%, Gd 21%"}, {"frequency_cm-1": 128, "symmetry": "Ag", "relative_intensity": null, "raman_active": true, "kinetic_energy": "Gd 60%, Cu 30%"}, {"frequency_cm-1": 132, "symmetry": "Bg", "relative_intensity": null, "raman_active": true, "kinetic_energy": "Gd 81%"}, {"frequency_cm-1": 148, "symmetry": "Ag", "relative_intensity": null, "raman_active": true, "kinetic_energy": "Cu 61%, Gd 25%"}, {"frequency_cm-1": 154, "symmetry": "Bu (⊥ b)", "relative_intensity": 7, "raman_active": false, "kinetic_energy": "Gd 79%, Cu 17%"}, {"frequency_cm-1": 156, "symmetry": "Bg", "relative_intensity": null, "raman_active": true, "kinetic_energy": "Cu 81%"}, {"frequency_cm-1": 176, "symmetry": "Bu (⊥ b)", "relative_intensity": 69, "raman_active": false, "kinetic_energy": "S 74%, Cu 15%", "motion": "stretches Cu–S"}, {"frequency_cm-1": 190, "symmetry": "Au (∥ b)", "relative_intensity": 100, "raman_active": false, "kinetic_energy": "S 78%"}, {"frequency_cm-1": 204, "symmetry": "Ag", "relative_intensity": null, "raman_active": true, "kinetic_energy": "S 97%"}, {"frequency_cm-1": 206, "symmetry": "Bu (⊥ b)", "relative_intensity": 3, "raman_active": false, "kinetic_energy": "S 98%"}, {"frequency_cm-1": 215, "symmetry": "Ag", "relative_intensity": null, "raman_active": true, "kinetic_energy": "S 93%", "motion": "stretches Cu–S"}, {"frequency_cm-1": 223, "symmetry": "Bu (⊥ b)", "relative_intensity": 52, "raman_active": false, "kinetic_energy": "S 85%"}, {"frequency_cm-1": 224, "symmetry": "Au (∥ b)", "relative_intensity": 25, "raman_active": false, "kinetic_energy": "S 93%"}, {"frequency_cm-1": 227, "symmetry": "Bu (⊥ b)", "relative_intensity": 63, "raman_active": false, "kinetic_energy": "S 78%"}, {"frequency_cm-1": 231, "symmetry": "Ag", "relative_intensity": null, "raman_active": true, "kinetic_energy": "S 88%"}, {"frequency_cm-1": 242, "symmetry": "Bg", "relative_intensity": null, "raman_active": true, "kinetic_energy": "S 91%", "motion": "stretches Cu–S"}, {"frequency_cm-1": 248, "symmetry": "Au (∥ b)", "relative_intensity": 8, "raman_active": false, "kinetic_energy": "S 91%", "motion": "stretches Cu–S"}, {"frequency_cm-1": 252, "symmetry": "Ag", "relative_intensity": null, "raman_active": true, "kinetic_energy": "S 84%", "motion": "stretches Cu–S"}, {"frequency_cm-1": 253, "symmetry": "Au (∥ b)", "relative_intensity": 0, "raman_active": false, "kinetic_energy": "S 94%", "motion": "stretches Cu–S"}, {"frequency_cm-1": 254, "symmetry": "Bg", "relative_intensity": null, "raman_active": true, "kinetic_energy": "S 89%"}, {"frequency_cm-1": 269, "symmetry": "Ag", "relative_intensity": null, "raman_active": true, "kinetic_energy": "S 94%"}, {"frequency_cm-1": 279, "symmetry": "Au (∥ b)", "relative_intensity": 1, "raman_active": false, "kinetic_energy": "S 90%", "motion": "stretches Cu–S"}, {"frequency_cm-1": 282, "symmetry": "Bg", "relative_intensity": null, "raman_active": true, "kinetic_energy": "S 91%", "motion": "stretches Cu–S"}, {"frequency_cm-1": 289, "symmetry": "Bg", "relative_intensity": null, "raman_active": true, "kinetic_energy": "S 97%", "motion": "stretches Cu–S"}, {"frequency_cm-1": 291, "symmetry": "Bu (⊥ b)", "relative_intensity": 6, "raman_active": false, "kinetic_energy": "S 93%", "motion": "stretches Cu–S"}, {"frequency_cm-1": 296, "symmetry": "Bg", "relative_intensity": null, "raman_active": true, "kinetic_energy": "S 98%"}, {"frequency_cm-1": 299, "symmetry": "Ag", "relative_intensity": null, "raman_active": true, "kinetic_energy": "S 94%", "motion": "stretches Cu–S"}, {"frequency_cm-1": 304, "symmetry": "Bg", "relative_intensity": null, "raman_active": true, "kinetic_energy": "S 97%", "motion": "stretches Cu–S"}, {"frequency_cm-1": 309, "symmetry": "Au (∥ b)", "relative_intensity": 0, "raman_active": false, "kinetic_energy": "S 97%"}, {"frequency_cm-1": 317, "symmetry": "Bu (⊥ b)", "relative_intensity": 5, "raman_active": false, "kinetic_energy": "S 96%", "motion": "stretches Cu–S"}]}, "ground_state": {"method": "r²SCAN", "program": "dft", "energy_above_hull_meV_per_atom": 0, "magnetic_order": "antiferromagnetic", "kind_of_order_is_decided_in_this_method": false}, "notes_on_the_results": {"notes": ["The Born charges, as means over directions and each element's atoms, are 4.24 for Gd, 0.67 for Cu and −2.46 for S. A line's dipole needn't follow from the mean Born charges, since their principal values run from 0.41 to 1.07 for Cu and from −2.94 to −1.71 for S.", "The remaining notes are on the crystal's structure and ground state.", "Learned potentials relaxed some other structures of this formula and put them higher, and DFT didn't calculate them, so one may still be lower.", "The magnetic order is undecided, since the lowest states are too close to rank with confidence.", "The gap depends on the order: in r²SCAN and on the same k-points, another state, with a net moment of 3.5 μB per formula unit, has a gap that is 0.09 eV narrower."]}, "run_times": {"this_property": ["r²SCAN finite-difference Γ-point phonons with their ground state (16 atoms, 90 k-points, spin-polarised): 18 min on 16 vCPUs (AMD EPYC).", "r²SCAN single point with Berry-phase polarisation, 25 runs (16 atoms, 6×6×6 k-mesh, spin-polarised): 46 to 95 s each on 16 vCPUs (AMD EPYC), summing to 31 min.", "HSE06 single point (16 atoms, 36 k-points, spin-polarised): 66 s on 16 vCPUs (AMD EPYC).", "HSE06 DFPT permittivity and Born charges with their ground state (16 atoms, 36 k-points, further k-points of its own for the field's response, spin-polarised): 15 min on 32 vCPUs (AMD EPYC).", "Together these used 21 vCPU-hours."]}}